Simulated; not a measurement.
{"formula": "BiNi2Te2", "space_group": "R-3m", "property": "one free layer's structure and bands, and the energy to peel it off the crystal", "method": {"name": "r²SCAN+rVV10", "program": "dft", "known_error": "In our tests its exfoliation energies lay within the wide scatter of measurements for three crystals and 35% under the one measurement for a fourth, and of gapless layers only graphene has been compared, whose work function it put 0.3 eV too low."}, "notes": ["The layer's values leave out spin–orbit coupling.", "The shortest contact between the crystal's layers is Te–Te.", "The layer was relaxed with about 14 Å of vacuum between its images, keeping its symmetry, and wasn't tested for distortions or unstable vibrations. Its cell is converged to about 0.3% by its stress, with any steps made between relaxations in fixed cells.", "The space group and the ground state are the bulk crystal's, as are the sizes of the errors in the later notes, though their warnings about the method hold for the layer too."], "caution": "The crystal's structure or ground state is in some doubt; see the notes after the results.", "values": {"exfoliation_energy_meV_per_Å2": 41.3, "exfoliation_energy_meV_per_atom": 107, "layer_band_gap_eV": 0.0, "layer_states_at_fermi_level_per_eV_per_atom": 1.16, "layer_work_function_eV": 4.94, "layer_magnetic_order": "none", "layer_thickness_between_outermost_nuclei_Å": 5.77, "layer_strain_when_freed_percent": -1.1, "layer_spacing_in_the_crystal_Å": 8.49, "shortest_contact_between_layers_Å": 3.63}, "structure": {"free_layer": {"layer_group_in_its_standard_setting": "p-3m1", "cell": {"a": 3.817, "b": 3.817, "gamma": 120.0}, "columns": ["element", "x", "y", "height_Å"], "atoms": [["Bi", 0.0, 0.0, 0.0], ["Ni", 0.6667, 0.3333, -1.773], ["Ni", 0.3333, 0.6667, 1.773], ["Te", 0.3333, 0.6667, -2.887], ["Te", 0.6667, 0.3333, 2.887]], "relaxed_in": "r²SCAN+rVV10"}, "bulk_crystal": {"cell": {"a": 3.86, "c": 25.459}, "sites": [["Bi", "3a", 0, 0, 0], ["Ni", "6c", 0, 0, 0.4012], ["Te", "6c", 0, 0, 0.2229]], "relaxed_in": "r²SCAN+rVV10", "starting_structure": "a calculated one from the Alexandria database"}}, "ground_state": {"method": "r²SCAN+rVV10", "program": "dft", "energy_above_hull_meV_per_atom": 117, "magnetic_order": "none"}, "notes_on_the_results": {"notes": ["The remaining notes are on the crystal's structure and ground state.", "Another structure of this formula, one built by analogy with a form of Ni₂SbTe₂, in space group P6_3/mmc, lies 108 meV per atom below the crystal."]}, "run_times": {"this_property": ["r²SCAN+rVV10 single point, 9 runs (5 atoms): from 8 s (225 k-points, cell with vacuum) to 53 s (1,568 k-points) on 4 vCPUs, summing to 4.3 min.", "r²SCAN+rVV10 single point (5 atoms, 1,568 k-points): 36 s on 16 vCPUs (Intel Xeon).", "r²SCAN+rVV10 relaxation in a fixed cell, 3 runs (5 atoms, 196 k-points, cell with vacuum, 4 steps): 9 to 12 s each on 16 vCPUs (Intel Xeon), summing to 31 s.", "r²SCAN+rVV10 single point with band energies (5 atoms, 225 k-points, bands at 115 k-points, cell with vacuum): 10 s on 16 vCPUs (Intel Xeon).", "Together these used 38 vCPU-minutes."]}}